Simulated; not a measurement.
{"formula": "ZrTi4Mn5", "space_group": "P4/mmm", "property": "Bader charges", "method": {"name": "r²SCAN, with Bader's analysis of the density", "program": "our DFT code", "known_error": "In our tests on over 100 crystals, our DFT code's and VASP's mean charges of an element differed by 0.01 e in the median, and by about 0.3 e at most, in perchlorates, where our DFT code's match a calculation with all the electrons."}, "notes": ["Sites are numbered by element in the order of the structure's list, and are given only where an element's atoms differ by 0.05 e or more.", "A Bader charge is not an oxidation state: in a salt it's usually smaller, and in an alloy it also counts how the atoms share the space.", "Our own script averages the atoms' charges, and gives any maximum of the density on a bond between two like atoms of a non-metal or metalloid to those atoms.", "Electrons between the atoms, as in an electride, count as an atom's unless the density has a maximum there.", "The remaining notes are on the crystal's structure and ground state.", "r²SCAN can give a metal moments that are too large, or that the real one lacks, and can choose the wrong order.", "r²SCAN's large moments on Mn made several metals' volumes over 5% too large in our tests."], "structure": {"cell": {"a": 3.05, "c": 16.294}, "sites": [["Zr", "1a", 0, 0, 0], ["Ti", "2g", 0, 0, 0.223], ["Ti", "2g", 0, 0, 0.4025], ["Mn", "1d", 0.5, 0.5, 0.5], ["Mn", "2h", 0.5, 0.5, 0.1237], ["Mn", "2h", 0.5, 0.5, 0.313]], "relaxed_in": "r²SCAN", "starting_structure": "a calculated one from the Alexandria database"}, "values": {"mean_charges_e": {"Zr": 0.85, "Ti": 1.05, "Mn": -1.01}, "charges_of_unlike_sites_e": {"Mn1": -0.97, "Mn2": -0.86, "Mn3": -1.19}, "mean_basin_volumes_Å3": {"Zr": 17.2, "Ti": 11.0, "Mn": 18.1}}, "ground_state": {"method": "r²SCAN", "program": "our DFT code", "energy_above_hull_meV_per_atom": 25, "magnetic_order": "ferrimagnetic"}, "run_times": {"this_property": ["Our DFT code, r²SCAN single point with Bader charges (10 atoms, 576 k-points, spin-polarised): 67 s on 4 vCPUs (AMD EPYC)."]}}